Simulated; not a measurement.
{"formula": "CdCr2S4", "space_group": "Fd-3m", "property": "relaxed structure and ground state", "method": {"name": "BEEF-vdW", "program": "VASP 6.6.1", "in_general": "The crystal is relaxed with density functional theory in VASP, a plane-wave PAW code, using BEEF-vdW, a nonlocal van der Waals functional that was trained on molecules, solids and surfaces, with spin. DFT starts from a learned potential's guess (PET-MAD or PET-OMat) where that lies near the starting structure, and from the starting structure too where the guess goes far. A few collinear magnetic orders are tried wherever a moment survives, and the relaxation keeps the starting symmetry unless such an order lowers it. All this is at 0 K, for perfectly ordered crystals, without zero-point energy, spin–orbit coupling or a Hubbard U. VASP gives the energies, forces and stresses, and our own optimiser moves the atoms and the cell, with the stress corrected for the finite cutoff."}, "values": {"volume_Å3_per_atom": 19.98, "density_g_per_cm3": 4.09, "formation_energy_eV_per_atom": -0.761, "band_gap_eV": 0.86, "least_direct_gap_eV": 1.14, "magnetic_order": "ferromagnetic", "net_spin_moment_μB_per_formula_unit": 6.0, "largest_atomic_spin_moment_μB": 2.81}, "structure": {"origin_choice": 2, "cell": {"a": 10.381}, "sites": [["Cd", "8a", 0.125, 0.125, 0.125], ["Cr", "16d", 0.5, 0.5, 0.5], ["S", "32e", 0.2659, 0.2659, 0.2659]], "relaxed_in": "BEEF-vdW", "starting_structure": "a measured one from the Crystallography Open Database", "before_relaxation": {"space_group": "Fd-3m", "origin_choice": 2, "cell": {"a": 10.217}, "sites": [["Cd", "8a", 0.125, 0.125, 0.125], ["Cr", "16d", 0.5, 0.5, 0.5], ["S", "32e", 0.2643, 0.2643, 0.2643]]}}, "measured": ["Measured at an unlisted temperature: a = 10.217 Å (Physik (Berlin) 180, 244, 1992; COD 1541138). The relaxed volume is 4.9% larger. In the measured cell, the relaxed fractional coordinates put every atom within 0.03 Å of its measured place."], "notes_on_the_results": {"notes": ["Relaxed CdCr₂S₄: space group Fd-3m, 14 atoms in the primitive cell, 19.98 Å³ per atom, 4.09 g/cm³", "Neighbours: Cd has 4 S at 2.53 Å [CdS₄ tetrahedron]. Cr has 6 S at 2.44 Å [CrS₆ octahedron, angles 82 to 98°]. S has 3 Cr at 2.44 Å and 1 Cd at 2.53 Å. The shortest Cr–Cr distance is 3.67 Å.", "Formation energy: −0.761 eV per atom, from hcp Cd (space group P6_3/mmc), antiferromagnetic bcc Cr (space group Im-3m) and orthorhombic S₈ (space group Fddd).", "Magnetism: ferromagnetic, with a net moment of 6.00 μB per formula unit (μ₀M = 0.500 T). The moments within atomic spheres, whose radii are about 0.4 of each atom's shortest bond and so grow with it, are Cr 2.81, S −0.09 μB.", "This is the lowest state found from six collinear starts. On the structure relaxed from parallel spins, rougher runs with fewer k-points give the states these energies in meV per Cr, by the share of Cr–Cr pairs that are opposed: parallel, 0; 1/4 at 3.67 Å and half at 6.36 Å, +12.7; 1/3 at 3.67 Å and 2/3 at 6.36 Å, +15.8; 2/3 at 3.67 Å and 1/3 at 6.36 Å, +41. With each relaxed and with the full k-points, the best other state lies 12.1 meV per Cr higher. The gap depends on that small lead: on the k-points of the final runs in BEEF-vdW, the opposed order at +12.1 meV per Cr has a gap about 0.5 eV wider than this one's. The list leaves out further states, from +50 up.", "Band gap (BEEF-vdW): 0.86 eV, from the top of the valence bands at a point near k = (0.56, 0.56, 0) in the majority spin to the bottom of the conduction bands at Γ in the other. The least direct gap within one spin is 1.14 eV, at a point near k = (0.83, 0.06, 0). Here k is in the reciprocal axes of the conventional cell."]}, "run_times": {"this_calculation": ["VASP, BEEF-vdW single point, 6 runs (14 atoms): from 35 s (3×3×3 k-mesh, light settings) to 2.3 min (4×4×4 k-mesh, spin-polarised) on 16 vCPUs, summing to 6.9 min.", "VASP, BEEF-vdW single point, 4 runs (28 atoms, 32 k-points, spin-polarised): from 3.5 min to 5.8 min (both of those: light settings) on 32 vCPUs, summing to 19 min.", "The learned potential PET-OMat, finite-difference Hessian to precondition DFT's relaxation, 2 runs: 9 s (14 atoms) and 13 s (28 atoms) on 4 vCPUs.", "VASP, BEEF-vdW relaxation (14 atoms, 4×4×4 k-mesh, spin-polarised, 3 steps): 5.7 min on 16 vCPUs (AMD EPYC).", "VASP, BEEF-vdW relaxation (28 atoms, 16 k-points, spin-polarised, 4 steps): 13 min on 32 vCPUs (AMD EPYC).", "VASP, BEEF-vdW single point with band energies (14 atoms, 4×4×4 k-mesh, bands at 71 k-points, spin-polarised): 9.9 min on 16 vCPUs (AMD EPYC).", "Together these used 23 vCPU-hours."]}}